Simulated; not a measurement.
{"formula": "LaAgSn2Se4", "space_group": "P2/m", "property": "refractive index and optical absorption", "method": {"name": "r²SCAN+rVV10 by independent particles, moved to HSE06's gap, without excitons, local fields, phonons or spin–orbit coupling", "program": "dft", "known_error": "In our tests on 54 crystals with direct gaps over 1.2 eV, it missed the refractive index measured below the gap by 3% on average, while Abbe numbers were about a quarter too high, and absorption near the edge was often only half the measured."}, "notes": ["r²SCAN+rVV10 misplaces the f levels of La, so the transitions from or to them are unreliable.", "The onsets share the error of HSE06's gap. In our tests on 80 compounds of Cu or Ag, HSE06 missed the measured gap by 0.35 eV on average, and was usually too narrow.", "Coordinates of k are in the reciprocal axes of the conventional cell.", "The remaining notes are on the crystal's structure and ground state.", "r²SCAN+rVV10 puts Cu's and Ag's filled d levels too high, so such a compound's gap is typically 0.6 to 1.1 eV too narrow, and can close."], "caution": "Some of these results are doubtful; see the notes after them.", "structure": {"cell": {"a": 7.057, "b": 4.257, "c": 7.547, "beta": 109.54}, "sites": [["Ag", "1a", 0, 0, 0], ["La", "1e", 0.5, 0.5, 0], ["Sn", "1f", 0, 0.5, 0.5], ["Sn", "1g", 0.5, 0, 0.5], ["Se", "2m", 0.2489, 0, 0.7517], ["Se", "2n", 0.2433, 0.5, 0.243]], "relaxed_in": "r²SCAN+rVV10", "starting_structure": "a calculated one from the Alexandria database"}, "values": {"refractive_index_at_long_wavelengths": 3.54, "electronic_permittivity": 12.5, "refractive_index_at_589_nm": 4.75, "refractive_index_at_589_nm_by_polarisation": {"at 38° from a": 4.26, "at 18° from c": 4.9, "along b": 5.07}, "birefringence_at_long_wavelengths": 0.221, "birefringence_at_589_nm": 0.807, "abbe_number": null, "onset_of_direct_absorption_at_1_per_μm_eV": 1.61, "onset_above_band_gap_eV": 0.55, "onset_of_direct_absorption_at_10_per_μm_eV": 2.01, "direct_absorption_at_589_nm_per_μm": 17, "efficiency_of_an_ideal_solar_cell_0.5_μm_thick_by_direct_absorption_percent": 19.6}, "ground_state": {"method": "r²SCAN+rVV10", "program": "dft", "energy_above_hull_meV_per_atom": 121, "magnetic_order": "none"}, "notes_on_the_results": {"notes": ["Every transition is moved up by 0.21 eV, which makes the least direct gap 1.24 eV, as in HSE06. The band gap in HSE06 is 1.06 eV, and without phonons nothing is absorbed between the two.", "The transition across r²SCAN+rVV10's least direct gap, at the zone-boundary point k = (0, 0, 0.5), is weak: its Kane energy 2|p|²/m is 0.83 eV, as a mean over polarisations. The first transition at that point whose mean Kane energy is 1 eV or more lies 0.77 eV higher.", "Direct absorption that is under 1 per μm, but can still matter in a thick piece, begins at the least direct gap of 1.24 eV.", "Some polarisation reaches 1 per μm at 1.35 eV, and at 1.88 eV all of them do, a spread of 0.53 eV. The first polarisation lies at 46° from c and the last along a, 62° apart. In between, the strongest absorption falls back to 1.7 per μm, at 1.60 eV.", "Up to 8 eV, the mean ε₂, smoothed by 0.1 eV, has a peak of 21 at 3.4 eV.", "Light of 589 nm lies above the direct gap, so the index there is the real part of a complex one, which we haven't tested and which can change fast with the wavelength. The mean index rises by 0.0642 from 656 to 486 nm, for an Abbe number of 58.4, which doesn't count, since the crystal absorbs at or near those wavelengths.", "Sunlight (AM1.5G) offers 45.3 mA/cm² above the band gap of 1.06 eV, of which a film 500 nm thick on a mirror, with no reflection at its front, absorbs 28.3 by direct transitions. With only the radiative loss of a perfect absorber with that gap, a film's efficiency would be 19.6%.", "Spin–orbit coupling, which is left out, narrows the least direct gap by 0.05 eV, and may move the onsets by as much."]}, "run_times": {"this_property": ["HSE06 single point with band energies (8 atoms, 80 k-points, bands at 5 k-points): 27 s on 16 vCPUs (AMD EPYC).", "HSE06 single point (8 atoms, 80 k-points): 22 s on 16 vCPUs (AMD EPYC).", "r²SCAN+rVV10 single point with independent-particle optics (8 atoms, 150 k-points, 112 bands, k·p interpolation between the k-points): 94 s on 4 vCPUs (AMD EPYC).", "r²SCAN+rVV10 single point with independent-particle optics (8 atoms, 150 k-points, 1 k-point for the optics, 25 empty bands): 41 s on 4 vCPUs (AMD EPYC).", "Together these used 22 vCPU-minutes."]}}